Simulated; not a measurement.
{"formula": "Rb4La3PuO8", "space_group": "R-3m", "property": "magnetic ground state among collinear orders", "method": {"name": "r²SCAN+U (U = 1 eV on Pu)", "program": "dft", "known_error": "Our tests don't give its error for the magnetic order of a compound of Np or Pu, and it can choose the wrong order, or give one to a crystal that really has none."}, "notes": ["The moments are spins alone, and a site's is that within a sphere whose radius is about 0.4 of its atom's shortest bond.", "The values with spin–orbit coupling rest on a further run, with no atom moved and the spins started along c. All the others leave it out. A small change in an actinide's spin doesn't show that the coupling matters little.", "The moments on plutonium are the spins alone, without the orbital moment, which opposes the spin and is usually as large or larger. The real moments on plutonium, and their order, may be quite different, or they may vanish. With five 5f electrons plutonium's real moment is about 1 μB at most, and with six it is zero, so a larger spin here doesn't mean a larger real moment.", "With spin–orbit coupling a gap in r²SCAN+U is usually too narrow, so it needn't be nearer the real one than the gap without."], "caution": "Some of these results are doubtful; see the notes after them.", "structure": {"cell": {"a": 7.423, "c": 19.59}, "sites": [["Rb", "3a", 0, 0, 0], ["Rb", "9e", 0.5, 0, 0], ["La", "9d", 0.5, 0, 0.5], ["Pu", "3b", 0, 0, 0.5], ["O", "6c", 0, 0, 0.2275], ["O", "18h", 0.1639, 0.8361, 0.5606]], "relaxed_in": "r²SCAN+U (U = 1 eV on Pu)", "starting_structure": "a calculated one from the Alexandria database"}, "values": {"magnetic_order": "ferromagnetic", "kind_of_order_is_decided_in_this_method": false, "net_moment_μB_per_formula_unit": 5.0, "magnetisation_T": 0.19, "site_moments_μB": {"Pu": 4.44}, "with_spin_orbit": {"sizes_of_spin_moments_μB": {"Pu": 4.27}, "net_spin_moment_μB_per_formula_unit": 4.85}, "without_it_on_the_same_k_points": {"sizes_of_spin_moments_μB": {"Pu": 4.44}, "net_spin_moment_μB_per_formula_unit": 5.0}, "list_of_orders": [{"order": "spins opposed in none of the Pu–Pu pairs at 7.42 Å and all at 7.81 Å", "energy_meV_per_magnetic_atom": 0.0}, {"order": "parallel spins", "energy_meV_per_magnetic_atom": 0}, {"order": "spins opposed in 2/3 of the Pu–Pu pairs at 7.42 Å and 1/3 at 7.81 Å", "energy_meV_per_magnetic_atom": 0.2}, {"order": "spins opposed in 2/3 of the Pu–Pu pairs at 7.42 Å and 2/3 at 7.81 Å", "energy_meV_per_magnetic_atom": 0.2}]}, "ground_state": {"method": "r²SCAN+U", "program": "dft", "energy_above_hull_meV_per_atom": 0}, "notes_on_the_results": {"notes": ["By their coarse meshes of k-points, the list's energies can be several meV off.", "The magnetic order is undecided, since the lowest states are too close to rank with confidence. One of them has opposed spins and no net moment, and the values are for another. The spins lie 7.4 Å or more apart and hardly couple, so they would be paramagnetic at all but the lowest temperatures.", "This is the lowest state found from four collinear starts. The list's distances and energies, per Pu, are from rougher runs with fewer k-points, on the structure relaxed from parallel spins. With the full k-points, and relaxed only where that promised a gain, the best other state lies within 0.1 meV per Pu of it. In the rougher runs, an opposed order at +0.2 meV per Pu has a gap in r²SCAN+U that is 0.06 eV wider than parallel spins'.", "The electrons with a U may settle in several states, and this is the lowest that a search found in this cell. The orbitals with a U have less symmetry than the starting structure, and the atoms were free to follow. A run that starts from free atoms' orbitals, with high parallel spins, ends instead in a metal. That lies 29 meV per atom above the lowest state that a search of the orbitals finds, with both on a starting guess that a learned potential had relaxed and DFT hadn't."]}}